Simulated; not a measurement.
{"formula": "Sr6PtAu3", "space_group": "P2_1/c", "property": "plasma frequency and Fermi velocity", "method": {"name": "r²SCAN", "program": "The DFT code and BoltzTraP2 26.3.1", "known_error": "In our tests on 28 metals, its plasma frequencies missed the measured ones by 13% in the median and were mostly too high, most of all in the magnets Fe and FeSn, at 1.7 and 2.6 times the measured."}, "notes": ["BoltzTraP2 interpolated the bands from 649 irreducible k-points. The sums over the Fermi surface are at 300 K, without spin–orbit coupling. The plasma frequency is Drude's, unscreened. All electrons are taken to have one mean free path λ, which isn't calculated. Correlations that make electrons heavier are left out."], "values": {"plasma_frequency_eV": 2.14, "rms_fermi_velocity_1e5_m_per_s": 3.42, "resistivity_times_mean_free_path_1e-16_ohm_m2": 39.5, "lowest_plasma_frequency_eV": 1.79, "highest_plasma_frequency_eV": 2.45, "resistivity_times_mean_free_path_along_best_axis_1e-16_ohm_m2": 32.4, "resistivity_times_mean_free_path_along_worst_axis_1e-16_ohm_m2": 50.0}, "structure": {"cell": {"a": 7.579, "b": 8.253, "c": 13.37, "beta": 123.4}, "sites": [["Sr", "4e", 0.088, 0.0523, 0.2449], ["Sr", "4e", 0.2399, 0.686, 0.0741], ["Sr", "4e", 0.3901, 0.1744, 0.0694], ["Pt", "2a", 0, 0, 0], ["Au", "2d", 0.5, 0, 0.5], ["Au", "4e", 0.3026, 0.1074, 0.7545]], "relaxed_in": "r²SCAN", "starting_structure": "a calculated one from the Alexandria database"}, "ground_state": {"method": "r²SCAN", "program": "dft", "energy_above_hull_meV_per_atom": 36, "magnetic_order": "none"}, "notes_on_the_results": {"notes": ["The plasma frequency is 2.45 eV along b, 2.11 at 3° from the normal to the ab plane and 1.79 at 3° from a, with a root mean square of 2.14. On their own k-mesh, these sums have 0.52 states per eV and atom at the Fermi level.", "The resistivity times λ is 32.4 × 10⁻¹⁶ Ω m² along b, 40.0 at 3° from the normal to the ab plane and 50.0 at 3° from a, with a harmonic mean of 39.5."]}, "run_times": {"this_property": ["r²SCAN single point with band energies, 7 runs (20 atoms, 72 k-points): from 34 s (bands at 39 k-points) to 3.0 min (bands at 649 k-points) on 16 vCPUs (Intel Xeon), summing to 14 min.", "BoltzTraP2, band interpolation and Boltzmann transport, 4 runs (20 atoms): from 3 s (9 bands, 39 irreducible k-points) to 5 s (10 bands, 649 irreducible k-points) on 4 vCPUs (AMD EPYC), summing to 15 s.", "Together these used 3.7 vCPU-hours."]}}